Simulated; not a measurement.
{"title": "GeCl₂ leaving (*Ge)GeCl₃, on Ge(111), with one H on each top Ge atom", "sort": "elimination of a divalent product", "process": "chemical etching, by neutral molecules or atoms in a vacuum, with no ions, light or solvent", "equation": "(*Ge)GeCl₃ → *GeCl + GeCl₂(g)", "notation": "A star marks an atom that is bound to the rest of the solid, a dot a dangling bond, and (g) one molecule or atom in the gas.", "surface": "Ge(111), with one H on each top Ge atom. In place of one H, a further Ge atom with Cl, Cl and Cl was bound to the surface.", "series": [{"series": "A surface atom hands back one end group and leaves with two (the surface: Ge(111), with one H on each top Ge atom; the site: 1; the atom's bonds to the solid: 1; the added atom: Ge; the group that moves: Cl)", "what_changes": "the atom's end groups", "here": "Cl₃"}, {"series": "A surface atom hands back one end group and leaves with two (the surface: Ge(111), with one H on each top Ge atom; the site: 1; the atom's end groups: X₃; the atom's bonds to the solid: 1; the added atom: Ge; the group that moves: X)", "what_changes": "the halogen X", "here": "Cl"}], "method": {"slab": "The slab was cut from the bulk crystal, with 3 bilayers and an H-capped back. The lowest bilayer and its H are held. For this record DFT relaxed all but the 27 held atoms of the slab's 75 (Ge₅₅H₁₇Cl₃), in a periodic cell of 12.00 by 12.00 Å at 120° (1.25 nm²) that is 27.5 Å high. The cell's sides and the held atoms' places were set beforehand, with our DFT code, another plane-wave PAW code.", "dft": "Plane-wave PAW DFT in VASP 6.6.1, with a cutoff of 500 eV, a 2×2 mesh of k-points shifted from Γ by 0.5 and 0.5 of a step, Gaussian smearing of 0.01 eV and a dipole correction. Each gas is one molecule in a box, at the same cutoff. The PAW datasets are VASP's Cl_h, Ge_GW, Ge_d and H_GW, whose projectors are applied in real space on slabs. Of an element's two, the one with the d shell as valence is for its atoms in the bonds that the search named, those that leave, those bound to N, O or F before the step, and a gas's. Structures were converged on r²SCAN+rVV10's own forces, to 0.045 eV/Å unless a doubt says otherwise, by our optimiser, in which a learned potential only chooses the next point. Each energy is then a single point from a fresh start, with its total moment held at a whole number. Where a closed shell on a slab had orbitals that polarise easily, or a narrow gap, a start with opposed moments was tried too, and a triplet if that won, if the gap was narrow or, in r²SCAN+rVV10, if one atom had filled and empty levels close together. A molecule with a small gap was tried at other total moments. Other methods began from r²SCAN+rVV10's moments, and on a slab kept an open shell's total. The lowest state is given, and that search can miss a lower one. The values in HSE06-D3(BJ), rev-vdW-DF2 and RPBE are such single points on r²SCAN+rVV10's structures, and not those methods' own minima or saddles. RPBE has no dispersion term, so can put a state that dispersion binds, as it does a large adsorbed molecule, far too high. Short launches in RPBE start each run, seed its spins, and print the charges of r²SCAN+rVV10's orbitals, which they then hold still. Their energies and forces, of which VASP can warn, aren't used. HSE06's exact exchange is on VASP's coarser grid (PRECFOCK = Fast), which by an estimate puts about 1% of such cases off by 0.02 to 0.05 eV, or over 10% of a small value.", "search": "Paths were searched with the potential PET-MAD (PET-MAD-S 1.6, learned from r²SCAN without spin), with D3(BJ) added. From 3 choices of reacting atoms it relaxed 103 poses with the bonds half made, tried to climb from 9 of them to saddles, and drove the bonds from 10 other starts, and found 11 paths, repeats included. 4 of the lowest paths were then tried in DFT. The record gives the lowest, preferring those without side reactions. Each saddle has a negative curvature in DFT, and was followed down on both sides. A lower path, or another reaction altogether, may exist. Beside those counts, a second search from 29 new starts, with another learned potential, offered DFT two further paths. The lowest product was also sought by a second search, from new starts.", "clusters": "A value “on a cluster” is the slab's in HSE06-D3(BJ), plus the named method's less HSE06-D3(BJ)'s on H11Cl3Ge6, which is cut from each structure around the reacting atoms, with H on its 10 cut bonds. A gas is its own cluster. Those runs are PySCF's, all-electron and scalar-relativistic (X2C), with density fitting and no counterpoise correction. The functionals are in x2c-TZVPPall with added diffuse functions, and the VV10 and rVV10 terms are evaluated on densities that were converged without them. Whatever the cluster leaves out, such as most of a molecule's binding by dispersion, stays the hybrid's. As a test of the cut, the change from r²SCAN+rVV10 to HSE06-D3(BJ) in the barrier differs by 0.03 eV between cluster and slab, or 3% of that value. In six steps of deposition, ωB97M-V's values on a cluster lay a mean 0.07 eV (6%) from its values on the whole slab in our DFT code, mostly binding more, and 0.19 eV (25%) for one adsorption.", "zero_point_terms": "They are harmonic, from the vibrations of 8 atoms at and around the reacting bonds, with all the others held. DFT's are from central differences of 0.03 Å, which soften the turning of an X–H, so that a free H₂'s or HF's reads up to about 200i cm⁻¹. "}, "known_errors": ["Against seven measured activation energies of eliminations from silanes, halodisilanes and germanes in the gas, r²SCAN+rVV10 with zero-point terms was off by 0.18 eV on average (8%), and missed our mark on the changes between like reactions (0.28 eV off, or about 100% of their mean size). On those molecules ωB97M-V (7%) and CCSD(T) (5%) met our marks. Taking SiF₂, SiCl₂, GeCl₂ or GeBr₂ out of a whole dimer on a perfect (100) terrace needed about twice the energy that their measured desorption temperatures imply (2.1 eV or 93% more, for an assumed prefactor of 10¹⁴ per second), which missed our mark, so a real face probably loses them by another route. These checks, and any counts of repeated searches, are from calculations in our DFT code, another code. The quickest 26 of 28 steps that were searched afresh in both codes had the same sort of outcome, though in one a search found only a part of the path. Their r²SCAN+rVV10 barriers and other energies differed by a mean 0.018 eV (under 2%), and by at most 0.05 eV but for two reaction energies (0.13 and 0.28 eV), whose searches probably found different products. The other 2 weren't compared.", "In a random 44 steps with a whole barrier, a harder search from another seed moved that by a mean 0.04 eV (3%), and lowered no highest saddle by over 0.05 eV, but in two it found only a barrier 0.3 or 0.5 eV (5 or 48%) higher. Of eight with a partial or stray path, it lowered one by 1.05 eV (75% of those barriers' mean). Of 11 with no barrier, it gave a saddle in one. ", "Energies are electronic ones, extrapolated to no smearing, with no zero-point, thermal or entropy terms and no spin–orbit coupling. They hold for this slab and coverage, and the slab's size wasn't varied for this case."], "reacting_bonds": {"mechanism_searched": "The reacting Ge atom hands Cl to the Ge atom below it, and leaves.", "site_and_mechanism": "directly", "bonds_to_form": ["Ge46–Cl73"], "bonds_to_break": ["Ge72–Cl73", "Ge72–Ge46"]}, "outcome": "Two saddles were found on the path.", "values": [{"quantity": "barrier", "definition": "The energy of saddle 1 less that of the surface before the step. It's the path's largest rise from a minimum to a later saddle. The path itself starts 0.03 eV above the latter, and no barrier between those two was calculated.", "eV": {"r²SCAN+rVV10": 1.14, "HSE06-D3(BJ)": 1.23, "rev-vdW-DF2": 0.9, "RPBE": 0.95, "ωB97M-V on a cluster": 1.23}, "agreement": "The slab's 3 methods with dispersion span 0.33 eV, or 29% of r²SCAN+rVV10's value.", "zero_point_term_to_add_eV": {"r²SCAN+rVV10": -0.03}}, {"quantity": "reverse barrier", "definition": "The energy of saddle 1 less that of the path's end. It's the largest such rise on the way back from the path's end.", "eV": {"r²SCAN+rVV10": 0.54, "HSE06-D3(BJ)": 0.63, "rev-vdW-DF2": 0.57, "RPBE": 0.7, "ωB97M-V on a cluster": 0.69}, "agreement": "The slab's 3 methods with dispersion span 0.09 eV, or 17% of r²SCAN+rVV10's value.", "zero_point_term_to_add_eV": {"r²SCAN+rVV10": 0.0}}, {"quantity": "largest rise", "definition": "Each method's own largest rise from one state to a later one, between the reactants and the products, among the states that it calculated. In r²SCAN+rVV10 it's from the surface before the step to saddle 1.", "eV": {"r²SCAN+rVV10": 1.14, "HSE06-D3(BJ)": 1.28, "rev-vdW-DF2": 0.9, "RPBE": 0.95, "ωB97M-V on a cluster": 1.23}, "agreement": "The slab's 3 methods with dispersion span 0.38 eV, or 33% of r²SCAN+rVV10's value.", "zero_point_term_to_add_eV": {"r²SCAN+rVV10": -0.03}}, {"quantity": "reaction energy", "definition": "The energy of the products apart less that of the surface before the step. It's negative where the step releases energy. The surface after was relaxed from this path's end, and may not be in its lowest form.", "eV": {"r²SCAN+rVV10": 1.13, "HSE06-D3(BJ)": 1.28, "rev-vdW-DF2": 0.86, "RPBE": 0.18, "ωB97M-V on a cluster": 1.06}, "agreement": "The slab's 3 methods with dispersion agree on the sign, and span 0.42 eV, or 37% of r²SCAN+rVV10's value. RPBE, without dispersion, has the same sign as r²SCAN+rVV10.", "zero_point_term_to_add_eV": {"r²SCAN+rVV10": -0.04}}, {"quantity": "reaction energy before anything leaves", "definition": "The energy of the path's end less that of the surface before the step.", "eV": {"r²SCAN+rVV10": 0.6, "HSE06-D3(BJ)": 0.6, "rev-vdW-DF2": 0.33, "RPBE": 0.24, "ωB97M-V on a cluster": 0.54}, "agreement": "The slab's 3 methods with dispersion agree on the sign, and span 0.27 eV, or 45% of r²SCAN+rVV10's value. RPBE, without dispersion, has the same sign as r²SCAN+rVV10.", "zero_point_term_to_add_eV": {"r²SCAN+rVV10": -0.02}}, {"quantity": "desorption energy of what leaves", "definition": "The energy of the products apart less that of the path's end. It includes the surface's relaxation afterwards, and no barrier to it was searched for.", "eV": {"r²SCAN+rVV10": 0.53, "HSE06-D3(BJ)": 0.68, "rev-vdW-DF2": 0.53, "RPBE": -0.06, "ωB97M-V on a cluster": 0.52}, "agreement": "The slab's 3 methods with dispersion agree on the sign, and span 0.15 eV, or 28% of r²SCAN+rVV10's value. RPBE, without dispersion, has the opposite sign to r²SCAN+rVV10.", "zero_point_term_to_add_eV": {"r²SCAN+rVV10": -0.01}}], "rate_constants": {"about": "log₁₀ of rates in s⁻¹ over one saddle at one site, by harmonic transition-state theory. Each takes its method's energies, and r²SCAN+rVV10's quantum vibrations of the atoms that the zero-point terms cover, with those under 50 cm⁻¹ raised to that. The spread is that of the methods with dispersion. It isn't the whole error, since tunnelling, other paths, anharmonic motion and the other atoms' entropy are left out. None is given where a barrier is too low for the theory, or from a molecule that the method binds by under 3kT. They haven't been checked against measurements, and aren't rates of growth or etching.", "tables": [{"of": "From the surface before the step over saddle 1.", "rates": [{"celsius": 25, "log10_per_second": {"r²SCAN+rVV10": -6.2, "HSE06-D3(BJ)": -7.8, "rev-vdW-DF2": -2.3, "RPBE": -3.0, "ωB97M-V on a cluster": -7.8}, "spread_in_decades": 5.5}, {"celsius": 250, "log10_per_second": {"r²SCAN+rVV10": 2.0, "HSE06-D3(BJ)": 1.1, "rev-vdW-DF2": 4.2, "RPBE": 3.8, "ωB97M-V on a cluster": 1.1}, "spread_in_decades": 3.1}, {"celsius": 600, "log10_per_second": {"r²SCAN+rVV10": 6.3, "HSE06-D3(BJ)": 5.8, "rev-vdW-DF2": 7.7, "RPBE": 7.4, "ωB97M-V on a cluster": 5.8}, "spread_in_decades": 1.9}]}, {"of": "Backwards from the path's end over saddle 1.", "rates": [{"celsius": 25, "log10_per_second": {"r²SCAN+rVV10": 3.0, "HSE06-D3(BJ)": 1.5, "rev-vdW-DF2": 2.5, "RPBE": null, "ωB97M-V on a cluster": 0.4}, "spread_in_decades": 2.6}, {"celsius": 250, "log10_per_second": {"r²SCAN+rVV10": 6.9, "HSE06-D3(BJ)": 6.0, "rev-vdW-DF2": 6.6, "RPBE": null, "ωB97M-V on a cluster": 5.4}, "spread_in_decades": 1.5}, {"celsius": 600, "log10_per_second": {"r²SCAN+rVV10": 9.0, "HSE06-D3(BJ)": 8.4, "rev-vdW-DF2": 8.8, "RPBE": null, "ωB97M-V on a cluster": 8.1}, "spread_in_decades": 0.9}]}]}, "notes": ["Where two minima follow each other on the path, the saddle between them wasn't located. They can differ in conformation or in bonding.", "A separate search over sites and conformers found no product of this equation alone that lies more than 0.05 eV below this path's."], "states": {"about": "All of these are r²SCAN+rVV10's, unless a key names another method. An atom's number is its place in the cell, and a bonded neighbour is any atom within about 1.3 times the sum of the covalent radii, which at a saddle can be a mere contact. Energies count from the surface before the step, with any arriving gas far away. An imaginary wavenumber is from DFT's curvature along a direction that the optimiser's model gave, so its size is roughly a lower limit. A slab's gap and edges are those of the whole thin slab at its k-points, surface states and underside included, so they aren't the material's own. Those points omit Γ, so they can overstate even the slab's gap, and serve only to compare states. Where a molecule has no bound empty level, its LUMO is a state of its box. The dipole is the whole cell's, and is positive where its positive end is on top. Bader's charges are left out where their basins were doubtful, and on a slab with covalent bonds between like atoms, where their signs can mislead. Hirshfeld's are on another scale, and are usually several times smaller. ", "in_order": [{"state": "the surface before the step", "is": "a minimum", "energy_eV": 0.0, "lengths_Å": {"Ge46–Cl73": 3.85, "Ge72–Cl73": 2.16, "Ge72–Ge46": 2.44}, "bonded_neighbours_Å": {"Ge46": "Ge72 2.44, Ge40 2.44, Ge39 2.45, Ge37 2.45", "Ge72": "Cl73 2.16, Cl74 2.16, Cl75 2.16, Ge46 2.44", "Cl73": "Ge72 2.16"}, "hirshfeld_charges_e": {"Ge46": 0.01, "Ge72": 0.29, "Cl73": -0.12}, "gap_eV": {"r²SCAN+rVV10": 1.49, "HSE06-D3(BJ)": 1.82}, "band_edges_from_the_vacuum_eV": {"r²SCAN+rVV10": {"highest_filled": -5.34, "lowest_empty": -3.85}, "HSE06-D3(BJ)": {"highest_filled": -5.52, "lowest_empty": -3.7}}, "dipole_e_Å": -0.45}, {"state": "the path's start", "is": "a minimum", "energy_eV": 0.03, "lengths_Å": {"Ge46–Cl73": 3.88, "Ge72–Cl73": 2.16, "Ge72–Ge46": 2.46}}, {"state": "saddle 1", "is": "a saddle", "energy_eV": 1.14, "lengths_Å": {"Ge46–Cl73": 2.7, "Ge72–Cl73": 2.37, "Ge72–Ge46": 2.77}, "angles_deg": {"Ge72–Cl73–Ge46": 66, "Ge72–Ge46–Cl73": 51}, "bonded_neighbours_Å": {"Ge46": "Ge39 2.44, Ge37 2.46, Ge40 2.46, Cl73 2.70", "Ge72": "Cl75 2.19, Cl74 2.20, Cl73 2.37", "Cl73": "Ge72 2.37, Ge46 2.70"}, "hirshfeld_charges_e": {"Ge46": 0.1, "Ge72": 0.24, "Cl73": -0.12}, "gap_eV": {"r²SCAN+rVV10": 0.97, "HSE06-D3(BJ)": 1.33}, "dipole_e_Å": -0.72}, {"state": "intermediate 1", "is": "a minimum", "energy_eV": 0.68, "lengths_Å": {"Ge46–Cl73": 2.26, "Ge72–Cl73": 2.74, "Ge72–Ge46": 4.26}}, {"state": "intermediate 2", "is": "a minimum", "energy_eV": 0.62, "lengths_Å": {"Ge46–Cl73": 2.28, "Ge72–Cl73": 2.7, "Ge72–Ge46": 4.62}}, {"state": "saddle 2", "is": "a saddle", "energy_eV": 0.81, "lengths_Å": {"Ge46–Cl73": 2.21, "Ge72–Cl73": 3.51, "Ge72–Ge46": 5.05}, "angles_deg": {"Ge72–Cl73–Ge46": 122, "Ge72–Ge46–Cl73": 36}, "bonded_neighbours_Å": {"Ge46": "Cl73 2.21, Ge39 2.44, Ge37 2.44, Ge40 2.44", "Ge72": "Cl75 2.19, Cl74 2.21", "Cl73": "Ge46 2.21"}, "hirshfeld_charges_e": {"Ge46": 0.1, "Ge72": 0.34, "Cl73": -0.14}, "gap_eV": {"r²SCAN+rVV10": 1.38, "HSE06-D3(BJ)": 1.81}, "dipole_e_Å": -0.34}, {"state": "the path's end", "is": "a minimum", "energy_eV": 0.6, "lengths_Å": {"Ge46–Cl73": 2.2, "Ge72–Cl73": 3.96, "Ge72–Ge46": 5.19}, "bonded_neighbours_Å": {"Ge46": "Cl73 2.20, Ge37 2.44, Ge39 2.44, Ge40 2.44", "Ge72": "H69 1.92, Cl75 2.22, Cl74 2.23", "Cl73": "Ge46 2.20"}, "hirshfeld_charges_e": {"Ge46": 0.1, "Ge72": 0.3, "Cl73": -0.14}, "gap_eV": {"r²SCAN+rVV10": 1.44, "HSE06-D3(BJ)": 1.79}, "dipole_e_Å": -0.5, "other_bonds_since_the_reactants": "H69–Ge72 formed"}, {"state": "the surface after the step", "is": "a minimum", "lengths_Å": {"Ge46–Cl73": 2.2}, "bonded_neighbours_Å": {"Ge46": "Cl73 2.20, Ge39 2.44, Ge40 2.44, Ge37 2.44", "Cl73": "Ge46 2.20"}, "hirshfeld_charges_e": {"Ge46": 0.1, "Cl73": -0.16}, "gap_eV": {"r²SCAN+rVV10": 1.49, "HSE06-D3(BJ)": 1.82}, "band_edges_from_the_vacuum_eV": {"r²SCAN+rVV10": {"highest_filled": -4.99, "lowest_empty": -3.5}, "HSE06-D3(BJ)": {"highest_filled": -5.18, "lowest_empty": -3.36}}, "dipole_e_Å": -0.21}, {"state": "the leaving gas", "is": "a molecule of GeCl₂", "bonded_neighbours_Å": {"Ge72": "Cl74 2.18, Cl75 2.18"}, "hirshfeld_charges_e": {"Ge72": 0.36}, "homo_lumo_gap_eV": {"r²SCAN+rVV10": 3.6, "HSE06-D3(BJ)": 4.35}}]}, "structures": {"about": "Positions in Å of the reacting groups and the atoms that hold them, with the vacuum along +z. The minima and saddles are r²SCAN+rVV10's. The slab is periodic in its plane, so two bonded atoms may be printed a cell apart.", "the path's start": "Ge37 1.98 8.11 14.10; Ge39 4.00 4.59 14.08; Ge40 6.04 8.10 14.09; Ge46 4.01 6.93 14.80; H69 -0.05 6.91 16.40; Ge72 4.03 6.92 17.26; Cl73 5.75 7.89 18.12; Cl74 2.32 7.93 18.13; Cl75 4.01 4.94 18.13", "saddle 1": "Ge37 1.96 8.11 14.09; Ge39 3.99 4.54 14.05; Ge40 6.01 8.08 14.06; Ge46 3.98 6.88 14.76; H69 -0.06 6.92 16.40; Ge72 2.84 6.40 17.24; Cl73 5.14 6.94 17.19; Cl74 2.10 8.16 18.34; Cl75 2.89 4.84 18.78", "saddle 2": "Ge37 1.99 8.10 14.03; Ge39 4.00 4.58 14.05; Ge40 6.03 8.09 14.06; Ge46 4.00 6.92 14.74; H69 0.10 6.88 16.38; Ge72 1.00 7.67 18.73; Cl73 3.93 6.92 16.95; Cl74 -0.88 8.81 18.49; Cl75 2.32 9.34 19.25", "the path's end": "Ge37 2.01 8.12 14.02; Ge39 4.00 4.59 14.05; Ge40 6.03 8.10 14.05; Ge46 4.00 6.93 14.75; H69 0.21 6.80 16.34; Ge72 0.19 6.85 18.26; Cl73 3.92 6.94 16.95; Cl74 -1.94 6.19 18.26; Cl75 -0.10 9.05 18.23"}, "run_times": ["relaxations with the learned potential PET-MAD and D3(BJ) (75 atoms): 49 s on 8 vCPUs (AMD EPYC).", "search for the step's paths with the learned potential PET-MAD and D3(BJ) (75 atoms): 329 s on 16 vCPUs (AMD EPYC).", "starts for a second search with the learned potential PET-MAD and D3(BJ) (75 atoms): 216 s on 8 vCPUs (AMD EPYC).", "searches for saddles and their ends with a learned potential, and not DFT (75 atoms): 19 s on one shared H100.", "single points on a second search's paths with the learned potential PET-MAD and D3(BJ) (75 atoms): 47 s on 4 vCPUs (AMD EPYC).", "search for the lowest product with the learned potential PET-MAD and D3(BJ) (75 atoms): 114 s on 16 vCPUs (AMD EPYC).", "first guesses at the step's saddles with the learned potential PET-MAD and D3(BJ) (75 atoms): 159 s on 16 vCPUs (AMD EPYC).", "relaxations with a learned potential, and not DFT (72 atoms): 8 s on one shared H100.", "checks of the proposed structures with the learned potential PET-MAD and D3(BJ) (75 atoms): 13 s on 8 vCPUs (AMD EPYC).", "single points of a molecule or a capped cluster in HSE06-D3(BJ), ωB97M-V, r²SCAN+rVV10, in a triple-zeta basis, in PySCF, 4 runs (20 atoms): 186 to 243 s each on 16 vCPUs (AMD EPYC, Intel Xeon).", "single points of a molecule or a capped cluster in HSE06-D3(BJ), ωB97M-V, r²SCAN+rVV10, in a triple-zeta basis, in PySCF, 2 runs (3 to 17 atoms): 21 to 139 s each on 8 vCPUs (AMD EPYC)."]}